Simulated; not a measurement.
{"formula": "Fe2SiO4", "space_group": "R-3", "property": "orbital make-up of the electronic states", "method": {"name": "r²SCAN+U (U = 2.5 eV on Fe), with Löwdin's projections of the states", "program": "our DFT code", "known_error": "In our tests on eleven compounds of Cr to Ni, VASP's U, which acts on other orbitals than our DFT code's, gave the d states 1 to 9 points more of the valence edge, in one made the lowest empty state another band's, and moved the d states' centre up by up to 0.4 eV and the anion's p down by up to 0.6 in the five where those were compared, while another choice of orbitals often changes a share by 10 to 60% of itself."}, "notes": ["Our DFT code projects the states on free atoms' orbitals, made orthogonal by Löwdin's method, and our own script averages over energy, so counts and shares are approximate.", "A shell's centre is the mean energy of the middle 80% of its filled states, over all its element's atoms, and its marks are the means around their 10% and 90% points. Its count includes its share of the bonds, so a formally empty shell has one too.", "What a shell has below the lowest energy that is counted, as in the 2s bands of N, O and F, is left out, so its count can be short.", "Energies are from the valence-band top, and states are counted down to −12 eV. A shell may have gaps between its marks, so its centre is a mean and needn't be a level. Weight in a distant band can pull a mark far out, and the centre too.", "The U lowers the filled states of the shell that it acts on and raises the empty ones, so these figures depend on its size.", "The shares of the highest filled and the lowest empty state are means over any states that are degenerate with them. Those within 0.3 eV can differ, since a flatter band nearby can outweigh that state.", "The rest of the states lies in shells that aren't named, such as most elements' outer s, or in no orbital, as between the atoms. Most metals' empty p shells aren't projected on, so their neighbours' counts and shares take in part of that weight.", "The remaining notes are on the crystal's structure and ground state.", "The measured crystal that matches it was made under high pressure, and may be only metastable at normal pressure.", "A real form can lie above another if it is made at high pressure or temperature. DFT can also misrank two forms, as r²SCAN puts rutile above anatase, and hcp Co above bcc.", "In our tests on oxides, the gap in r²SCAN with a U missed measured ones by 0.5 eV on average, and was about as often too wide as too narrow.", "r²SCAN+U can choose the wrong magnetic order, or give one to a crystal that really has none.", "With a U, an order of the d orbitals can distort a crystal far more than it really does."], "caution": "The crystal's structure or ground state is in some doubt; see the notes after the results.", "values": {"filled_shells": {"Fe 3d": {"electrons_per_atom": 6.2, "centre_eV": -3.61, "lower_mark_eV": -6.4, "upper_mark_eV": -0.6}, "Si 3p": {"electrons_per_atom": 0.9, "centre_eV": -6.18, "lower_mark_eV": -7.5, "upper_mark_eV": -3.1}, "O 2p": {"electrons_per_atom": 5.2, "centre_eV": -4.63, "lower_mark_eV": -7.6, "upper_mark_eV": -2.0}}, "shares_within_0.3_eV_of_the_valence_band_top_percent": {"Fe 3d": 92, "O 2p": 6, "the rest": 1}, "shares_within_0.3_eV_of_the_conduction_band_bottom_percent": {"Fe 3d": 95, "O 2p": 3, "the rest": 2}, "shares_of_the_highest_filled_state_percent": {"Fe 3d": 91, "O 2p": 7, "the rest": 1}, "shares_of_the_lowest_empty_state_percent": {"Fe 3d": 95, "O 2p": 2, "the rest": 2}}, "structure": {"cell": {"a": 5.819, "c": 14.362}, "sites": [["Fe", "3a", 0, 0, 0], ["Fe", "9d", 0.5, 0, 0.5], ["Si", "6c", 0, 0, 0.375], ["O", "6c", 0, 0, 0.2604], ["O", "18f", 0.0243, 0.5063, 0.2529]], "relaxed_in": "r²SCAN+U (U = 2.5 eV on Fe)", "starting_structure": "a measured one from the Crystallography Open Database"}, "ground_state": {"method": "r²SCAN+U", "program": "our DFT code", "energy_above_hull_meV_per_atom": 16, "magnetic_order": "antiferromagnetic"}, "notes_on_the_results": {"notes": ["The remaining notes are on the crystal's structure and ground state.", "The crystal's structure is within 0.1 Å of space group Fd-3m.", "The crystal's relaxation began in space group Fd-3m with 14 atoms in the primitive cell, and didn't keep that symmetry.", "The crystal lies 16 meV per atom above another structure of this formula, a measured one (COD 9000469) in space group Pnma.", "The lowest calculated mixture of competing phases rests on the fitted energy of Fe, with which that metal's compounds are usually off by 0.1 eV for each of its atoms, and seldom by over 0.3. Alloys and other metal-rich compounds of Fe are left out in r²SCAN+U, and one of them might lower the mixture.", "The electrons with a U may settle in several states, and this is the lowest that a search found in this cell."]}, "run_times": {"this_property": ["Our DFT code, r²SCAN+U single point with density of states (28 atoms, 5×5×5 k-mesh, 11×11×11 k-mesh for the density of states, spin-polarised): 4.2 min on 16 vCPUs (AMD EPYC)."]}}